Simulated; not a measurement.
{"formula": "Zn2SiO5", "space_group": "Imm2", "property": "core-level shift in X-ray photoemission", "of": {"line": "Zn 2p", "reference": "zinc, in space group 194"}, "method": {"name": "r²SCAN without spin–orbit coupling, with a core electron taken out of one atom in a supercell of 64 atoms, and the valence electrons relaxed (ΔSCF). Our own script subtracts the reference crystal's result", "program": "VASP 6.6.1, with our DFT code and pydefect 0.10.1 for a charged supercell's images", "known_error": "In our tests on 16 lines of oxides with a gap, 11 shifts were 0.4 to 1.5 eV above the measured ones, by 1.1 on average, and the others, which were Ti's and those of the narrow-gap Bi₂O₂Se, were up to 0.8 below them."}, "notes": ["The hole leaves the supercell charged. The screening part includes a correction of +0.76 eV for its periodic images, with the electrons' permittivity of 2.7 to 2.9 that our DFT code gives in r²SCAN.", "Counted from the valence band's top, as the known error's measurements of such crystals are too, a shift tells as much of that top as of the atom's charge. Counted from the Fermi level, as most spectra are, the line would lie higher by up to that top's real distance from the conduction band. The top is r²SCAN's, whose error differs between kinds of state, so a small shift between two crystals with unlike tops may be the functional's.", "A positive shift is a higher binding energy than the reference's. The initial-state part is from the level's depth in the ground state, and the screening part is positive where the hole is screened less well than in the reference. Satellites, vibrations and surfaces are left out.", "The level's depth is from the crystal's own cell, and the screening part from two runs of the supercell with the same settings, with the hole and without. There the hole's atom is a species of its own, and the others may have softer PAW files.", "The reference was calculated at its measured structure.", "The remaining notes are on the crystal's structure and ground state.", "The gap in r²SCAN is typically 20 to 30% too narrow, by our tests."], "structure": {"cell": {"a": 7.685, "b": 11.145, "c": 5.067}, "sites": [["Zn", "8e", 0.2239, 0.1546, 0], ["Si", "4d", 0, 0.1375, 0.4896], ["O", "2a", 0, 0, 0.379], ["O", "2b", 0, 0.5, 0.3185], ["O", "4c", 0.3478, 0, 0.9862], ["O", "4d", 0, 0.1441, 0.8091], ["O", "8e", 0.1731, 0.1994, 0.3671]], "relaxed_in": "r²SCAN", "starting_structure": "a calculated one from the Alexandria database"}, "values": {"binding_energy_from_the_valence_band_top_eV": 1020.76, "binding_energy_shift_eV": -1.04, "initial_state_part_eV": -3.62, "screening_part_eV": 2.57, "counted_from": "the valence band's top", "reference_counted_from": "the Fermi level"}, "ground_state": {"method": "r²SCAN", "program": "our DFT code", "energy_above_hull_meV_per_atom": 116, "magnetic_order": "none"}, "run_times": {"this_property": ["Our DFT code, r²SCAN DFPT permittivity and Born charges with their ground state (16 atoms, 96 k-points, further k-points of its own for the field's response): 31 s on 16 vCPUs (Intel Xeon).", "pydefect, image-charge correction: 2 s on 4 vCPUs (AMD EPYC).", "Its runs, timed or not, include those on its reference."]}}